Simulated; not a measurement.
{"conductor": "Nb (bcc)", "space_group": "Im-3m (229)", "shape": "a free-standing wire along [110]", "atoms_in_the_bare_cut's_repeat": "Nb48", "nominal_diameter_nm_at_r²SCAN's_lattice": 1.54, "series": ["The wires of Nb (bcc) along [110]"], "about": "The ballistic conductance counts the channels that are open along the current, with the atoms at rest. It's the most that this perfect periodic structure could pass, with ideal contacts, and isn't a resistivity: a real line conducts far less once it's longer than a mean free path, and roughness can scatter its surface's states most.", "method": "Plane-wave PAW DFT in VASP, in r²SCAN, PBEsol and RPBE, at 450 eV, with the datasets Nb_pv, about 11 Å of vacuum and no dipole correction. The structure is r²SCAN's, and in PBEsol and RPBE it's scaled evenly to that method's own bulk volume, without being relaxed again. The self-consistent run, which gives the work function, has a Gaussian smearing of 0.06 eV, and k-points that span 60 Å or more. In its fixed potential we took the bands and their slopes at 42 k-points in r²SCAN, on a mesh that is 3 times as fine near the Fermi level. Our own script then continued each level linearly across its cell of that mesh, found the chemical potential at 300 K, and averaged the number of open channels over the electrons' energies. The bulk's values are calculated likewise, along the same direction. The nominal diameter and cross-section are those of a cylinder that holds the conductor's atoms at the bulk's mean volume for an atom. The excess energy is at 0 K, over as much of the bulk crystal as its atoms make. 1 fΩ m² is 10⁻¹⁵ Ω m², and one quantum is 77.5 µS.", "structure_found_by": "Of the round cuts of about this diameter through the crystal, we took the one that breaks the fewest bonds for its girth, by a count of bonds and not by DFT. It keeps r²SCAN's bulk lattice along its axis, in the shortest repeat. PBEsol relaxed all its atoms, both as cut and from a shaken start with no symmetry. The shaken one ended no lower, to within 13 meV, so r²SCAN then relaxed the other. Longer repeats and other packings weren't searched, so it needn't be the lowest form, and a real wire might reconstruct or break up. r²SCAN's relaxation has 0.1 eV of smearing, and k-points that span 40 Å or more. With those it also tried a start with parallel moments and one with mixed signs. The cell is 0.010 eV lower with moments, so it was relaxed again with them, and the other methods start from those. Each method's final run also started from larger moments, whose state is taken, with no further relaxation, if it's over 3 meV lower. Another magnetic order may be lower still.", "tests": "Our sums gave free electrons' exact conductance within 1% in one, two and three dimensions, but they can miscount at a node or a small gap, usually upwards, unless the mesh there is very fine. Several metals' bulk conductances are within about 1% of those that a second code, our DFT code, gave by another method, and CoSi's and CuAl2's within 3%. A finer mesh moved most tested bulks' by at most about 1%. In six wires, of Cu, Ru, Mo, NiAl, CoSi and NbAs, a cutoff of 600 eV, 5 Å more vacuum or denser k-points in the self-consistent run moved r²SCAN's conductance by at most 1.3%, its excess energy by 0.2% and its work function by 0.09 eV (2%). Two other settings matter more. ", "lab_check": "The conductance hasn't been checked against measurements. The work functions missed our check, on 24 clean faces of ten elements, in films of 1.5 nm or more, against Derry, Kern and Worth's recommended values (as arXiv:1902.07811 quotes them). On average r²SCAN's were 0.28 eV (5.9%) off, PBEsol's 0.20 eV (4.2%) and RPBE's 0.41 eV (8.7%), mostly too low, where our mark was 5%. Their changes between faces were 38 to 43% off, against a mark of 35%, though about 89% had the right sign.", "doubts": ["Some of these results are doubtful; see the notes after them."], "results": {"r²SCAN": {"ballistic_conductance_along": {"[110]": {"in_quanta_of_2e2_over_h": 11.1, "per_area_of_the_cross_section_per_fOhm_m2": 0.46, "the_bulk's_per_fOhm_m2": 1.85, "over_the_bulk's": 0.249, "quanta_with_the_chemical_potential_shifted_by_eV": {"-0.2": 12.1, "-0.1": 11.1, "+0.1": 13.7, "+0.2": 11.3}, "percent_in_the_up_spin": 50, "conductivity_over_the_bulk's_if_all_states_had_one_lifetime": 0.0737}}, "density_of_states_at_the_chemical_potential_per_eV_and_atom_of_the_conductor": 1.21, "the_bulk's_density_of_states": 1.43, "work_function_eV": 3.78, "excess_energy_eV_per_atom": 0.73, "excess_energy_per_nominal_surface_J_m2": 2.46, "moments_in_the_atoms'_spheres_muB": {"least": -0.43, "most": 0.43, "sum": 0.04}}, "PBEsol": {"lengths_scaled_by": 0.9894, "ballistic_conductance_along": {"[110]": {"in_quanta_of_2e2_over_h": 13.6, "per_area_of_the_cross_section_per_fOhm_m2": 0.576, "the_bulk's_per_fOhm_m2": 1.91, "over_the_bulk's": 0.301, "quanta_with_the_chemical_potential_shifted_by_eV": {"-0.2": 14.5, "-0.1": 14.2, "+0.1": 14.6, "+0.2": 13.8}, "conductivity_over_the_bulk's_if_all_states_had_one_lifetime": 0.104}}, "density_of_states_at_the_chemical_potential_per_eV_and_atom_of_the_conductor": 1.36, "the_bulk's_density_of_states": 1.44, "work_function_eV": 3.87, "excess_energy_eV_per_atom": 0.754, "excess_energy_per_nominal_surface_J_m2": 2.6, "moments_in_the_atoms'_spheres_muB": "none"}, "RPBE": {"lengths_scaled_by": 1.0061, "ballistic_conductance_along": {"[110]": {"in_quanta_of_2e2_over_h": 13.8, "per_area_of_the_cross_section_per_fOhm_m2": 0.563, "the_bulk's_per_fOhm_m2": 1.83, "over_the_bulk's": 0.307, "quanta_with_the_chemical_potential_shifted_by_eV": {"-0.2": 14.2, "-0.1": 13.7, "+0.1": 14.4, "+0.2": 11.3}, "conductivity_over_the_bulk's_if_all_states_had_one_lifetime": 0.0984}}, "density_of_states_at_the_chemical_potential_per_eV_and_atom_of_the_conductor": 1.48, "the_bulk's_density_of_states": 1.55, "work_function_eV": 3.62, "excess_energy_eV_per_atom": 0.646, "excess_energy_per_nominal_surface_J_m2": 2.15, "moments_in_the_atoms'_spheres_muB": "none"}}, "agreement_on_the_conductance_per_area": {"[110]": {"range_across_methods_as_percent_of_their_mean": 22, "it_is": "below the bulk's in every method"}}, "inside_the_wire": {"about": "In r²SCAN. The shares of the conductance along [110] weigh each state by its projections on the atoms' spheres, which favour d orbitals.", "a_bond_joins_atoms_of_the_ideal_cut_within_A": 3.45, "percent_of_the_bulk's_bonds_lost": 20, "mean_change_in_a_bond's_length_percent": -1.8, "widest_distance_across_between_nuclei_A": 14.6, "percent_of_atoms_that_lost_a_bond": 58, "percent_of_the_conductance_on_those": 59}, "structure_in_r²SCAN": {"repeat_A": [[4.695, 0.0, 0.0]], "currents'_directions": {"[110]": [1.0, 0.0, 0.0]}, "atoms_A": [["Nb", 0.0, 7.34, 10.111], ["Nb", 2.347, 5.711, 10.11], ["Nb", 2.347, 7.339, 12.493], ["Nb", 0.0, 5.711, 12.494], ["Nb", 2.347, 8.986, 10.18], ["Nb", 0.0, 8.986, 12.423], ["Nb", 0.0, 4.065, 10.18], ["Nb", 2.348, 4.065, 12.423], ["Nb", 2.348, 7.351, 7.785], ["Nb", 0.0, 5.7, 7.786], ["Nb", 0.0, 7.351, 14.818], ["Nb", 2.348, 5.7, 14.818], ["Nb", 0.0, 8.994, 7.876], ["Nb", 0.0, 10.653, 10.126], ["Nb", 2.348, 10.653, 12.477], ["Nb", 2.347, 4.056, 7.876], ["Nb", 2.348, 8.994, 14.727], ["Nb", 2.348, 2.397, 10.126], ["Nb", 0.0, 2.397, 12.477], ["Nb", 0.0, 4.056, 14.727], ["Nb", 2.348, 10.651, 7.772], ["Nb", 0.0, 2.398, 7.772], ["Nb", 0.0, 10.651, 14.832], ["Nb", 2.347, 2.398, 14.831], ["Nb", 0.0, 7.441, 5.567], ["Nb", 2.348, 12.275, 10.109], ["Nb", 2.348, 5.61, 5.566], ["Nb", 0.0, 12.275, 12.495], ["Nb", 0.0, 0.775, 10.109], ["Nb", 2.347, 7.441, 17.037], ["Nb", 2.347, 0.774, 12.494], ["Nb", 0.0, 5.61, 17.037], ["Nb", 2.347, 8.975, 5.588], ["Nb", 0.0, 4.075, 5.589], ["Nb", 0.0, 8.975, 17.015], ["Nb", 0.0, 12.264, 7.955], ["Nb", 2.347, 4.075, 17.015], ["Nb", 2.347, 12.264, 14.648], ["Nb", 2.347, 0.786, 7.955], ["Nb", 0.0, 10.59, 5.807], ["Nb", 0.0, 0.785, 14.648], ["Nb", 2.348, 2.459, 5.807], ["Nb", 2.348, 10.59, 16.797], ["Nb", 0.0, 13.756, 10.311], ["Nb", 0.0, 2.46, 16.796], ["Nb", 2.347, 13.756, 12.292], ["Nb", 2.348, -0.705, 10.311], ["Nb", 0.0, -0.706, 12.293]], "their_moments_muB": [-0.03, 0.03, -0.02, 0.03, -0.02, -0.03, 0.03, 0.03, 0.05, -0.05, 0.05, -0.05, 0.0, 0.0, 0.0, 0.0, 0.0, 0.0, 0.0, 0.0, 0.06, -0.06, 0.06, -0.07, 0.15, -0.09, -0.13, -0.09, 0.08, 0.15, 0.08, -0.14, 0.12, -0.09, 0.1, 0.39, -0.08, 0.39, -0.39, -0.25, -0.39, 0.27, -0.26, 0.36, 0.28, 0.36, -0.35, -0.36]}, "notes_on_the_results": {"doubts": ["It has moments in r²SCAN, unlike the bulk in these runs. r²SCAN tends to overestimate a metal's moments, so they may be too large or spurious.", "The methods differ by over half on the largest moment, which is part of their spread.", "Its moments gain only 10 meV, on few k-points, and weren't checked on denser ones, which removed some such gains in other wires."]}, "run_times": ["r²SCAN relaxation of a bulk crystal, in VASP, 2 runs (1 atoms): 17 to 34 s each on 16 vCPUs (AMD EPYC).", "r²SCAN bands of a bulk crystal, in VASP (1 atoms): 292 s on 16 vCPUs (Intel Xeon).", "PBEsol relaxation of a bulk crystal, in VASP, 2 runs (1 atoms): 4 to 11 s each on 16 vCPUs (AMD EPYC).", "PBEsol bands of a bulk crystal, in VASP (1 atoms): 96 s on 16 vCPUs (AMD EPYC).", "RPBE relaxation of a bulk crystal, in VASP, 2 runs (1 atoms): 6 to 15 s each on 16 vCPUs (AMD EPYC, Intel Xeon).", "RPBE bands of a bulk crystal, in VASP (1 atoms): 129 s on 16 vCPUs (AMD EPYC).", "PBEsol relaxation of a wire, in VASP, 2 runs (48 atoms): 4,305 to 8,847 s each on 32 vCPUs (AMD EPYC, Intel Xeon).", "r²SCAN relaxation of a wire, in VASP, 2 runs (48 atoms): 6,540 to 18,548 s each on 32 vCPUs (AMD EPYC, Intel Xeon).", "r²SCAN single point of a wire, in VASP, 3 runs (48 atoms): 4,342 to 16,350 s each on 32 vCPUs (AMD EPYC).", "r²SCAN bands of a wire, in VASP (48 atoms): 31,496 s on 32 vCPUs (Intel Xeon).", "r²SCAN single point of a bulk crystal, in VASP (1 atoms): 54 s on 16 vCPUs (AMD EPYC).", "PBEsol bands of a wire, in VASP (48 atoms): 14,323 s on 32 vCPUs (AMD EPYC).", "PBEsol single point of a wire, in VASP (48 atoms): 2,620 s on 32 vCPUs (AMD EPYC).", "PBEsol single point of a bulk crystal, in VASP (1 atoms): 33 s on 16 vCPUs (AMD EPYC).", "RPBE bands of a wire, in VASP (48 atoms): 16,666 s on 32 vCPUs (AMD EPYC).", "RPBE single point of a wire, in VASP (48 atoms): 3,423 s on 32 vCPUs (AMD EPYC).", "RPBE single point of a bulk crystal, in VASP (1 atoms): 21 s on 16 vCPUs (AMD EPYC)."]}